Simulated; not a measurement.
{"formula": "KNaGeO3", "space_group": "Pna2_1", "property": "surface energy and band edges", "of": {"face": "(1 1 0)", "termination": "Na, with KO at 0.48 Å beneath it as cut"}, "method": {"name": "r²SCAN on a slab, with HSE06 for the band edges that are marked so", "program": "dft", "known_error": "In our tests on ten faces, ionisation energies were on average 0.4 eV off in HSE06 and 0.8 in r²SCAN, and up to 1.1 and 1.7 too low (MgO), and seven faces' affinities 0.3 and 0.4 eV off on average, and up to 0.9 and 1.2; the surface energy is untested."}, "notes": ["The band edges are the crystal's own, and leave out the face's states in the gap.", "The cut breaks 13.2 K–O (2.79 to 3.13 Å) and 9.9 Na–O (2.24 to 2.35 Å) bonds per nm², for the two new faces together.", "The slab is bare and stoichiometric. A learned potential (PET-OMat) chose its cut and starting positions, from which r²SCAN relaxed it, with its middle held. A reconstruction may have been missed.", "The remaining notes are on the crystal's structure and ground state.", "The gap in r²SCAN is typically 20 to 30% too narrow, by our tests."], "caution": "Some of these results are doubtful; see the notes after them.", "structure": {"cell": {"a": 6.89, "b": 10.643, "c": 4.765}, "sites": [["K", "4a", 0.1153, 0.2351, 0], ["Na", "4a", 0.1221, 0.9175, 0.0165], ["Ge", "4a", 0.1296, 0.5501, 0.9772], ["O", "4a", 0.0839, 0.531, 0.6031], ["O", "4a", 0.1341, 0.7078, 0.0444], ["O", "4a", 0.1633, 0.9614, 0.5352]], "relaxed_in": "r²SCAN", "starting_structure": "a calculated one from the Materials Project", "slab": {"atoms": 72, "thickness_A": 17.4, "surface_cell": {"a": 4.76, "b": 12.68, "gamma": 90.0}}}, "values": {"surface_energy_J_per_m2": 0.65, "ionisation_energy_eV": 4.81, "electron_affinity_eV": 0.88, "ionisation_energy_hse06_eV": 5.61, "electron_affinity_hse06_eV": 0.6, "gap_at_face_eV": 2.88, "filled_surface_states_above_valence_top_eV": 0.59, "empty_surface_states_below_conduction_bottom_eV": 0.46, "tensile_surface_stress_averaged_over_directions_N_per_m": 0.0, "outer_atoms_move_out_from_slab_middle_A": {"Na": -0.14}}, "ground_state": {"method": "r²SCAN", "program": "dft", "energy_above_hull_meV_per_atom": 0, "magnetic_order": "none"}, "notes_on_the_results": {"notes": ["The lowest of the face's empty states lies only 1.34 eV under the vacuum level, and so may reach well outside the face.", "Another cut of this face gives 0.63 J/m²."]}, "run_times": {"this_property": ["The learned potential PET-OMat, first guess at the structure, which DFT may not use (24 atoms): 9 s on 4 vCPUs (AMD EPYC).", "The learned potential PET-OMat, screening and relaxations of candidate slabs, 3 runs (at most 128 atoms): from 3.2 min (1 face) to 12 min (15 faces) on 16 vCPUs, summing to 19 min.", "r²SCAN relaxation in a fixed cell, 8 runs (cell with vacuum): from 19 s (24 atoms, 12 k-points, 9 steps) to 55 s (72 atoms, 8 k-points, 6 steps) on 16 vCPUs (AMD EPYC), summing to 4.4 min.", "r²SCAN single point, 7 runs: from 13 s (24 atoms, 45 k-points) to 21 s (48 atoms, 3 k-points, cell with vacuum) on 4 vCPUs (AMD EPYC), summing to 2.0 min.", "r²SCAN single point, 8 runs (cell with vacuum): from 11 s (48 atoms, 6 k-points) to 33 s (72 atoms, 10 k-points) on 16 vCPUs (AMD EPYC), summing to 3.0 min.", "r²SCAN single point with band energies, 4 runs (cell with vacuum): from 48 s (48 atoms, 15 k-points, bands at 29 k-points) to 84 s (72 atoms, 10 k-points, bands at 22 k-points) on 16 vCPUs (AMD EPYC), summing to 4.6 min.", "r²SCAN single point with band energies, 2 runs (24 atoms, bands at 1 k-point): 9 s (16 k-points) and 11 s (30 k-points) on 4 vCPUs (AMD EPYC).", "HSE06 single point, 5 runs: from 22 s (24 atoms, 16 k-points) to 99 s (48 atoms, 6 k-points, cell with vacuum) on 16 vCPUs (AMD EPYC), summing to 4.5 min.", "Together these used 9.5 vCPU-hours.", "These runs were for 4 cuts of its faces together."]}}